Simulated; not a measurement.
{"formula": "CaPd2Al3", "space_group": "Cmcm", "property": "optical response and colour of a metal", "method": {"name": "r²SCAN", "program": "dft", "known_error": "In our tests on 21 metals, its reflectance near 633 nm missed the measured one by 4 percentage points in the median, but by 19 to 28 in copper, TiN and AuAl₂, and in an earlier test by 38 in VN."}, "notes": ["The spectrum is that of independent particles, without local fields or spin–orbit coupling. The free electrons' damping isn't calculated, but taken as 0.1 eV. The transitions between bands are smeared by 0.1 eV, and their lifetimes, which would smooth peaks and dips, are left out.", "A reflectance is a flat surface's at normal incidence, and the colour is that of its mirror reflection in daylight. They and ε are means over polarisations. The film is free-standing and has that mean ε, and the sunlight is AM1.5G. The sphere is far smaller than the wavelength, and a value for a range is a mean over photon energy.", "The lowest plasmon is taken as the first energy at which ε₁ rises through zero with an ε₂ under 2, or under 5 if that zero is sharp. The strongest peak of energy loss can lie far higher. Over 8 eV ε₁ often grazes zero, so the plasmon can be many eV wide, and another zero could have counted. Its energy hasn't been tested against measurement."], "caution": "The crystal's structure or ground state is in some doubt; see the notes after the results.", "values": {"unscreened_plasma_energy_of_free_electrons_eV": 4.44, "least_unscreened_plasma_energy_over_polarisations_eV": 3.73, "polarisation_of_plasmon_and_onset": "along b", "lowest_plasmon_eV": 13.55, "interband_onset_eV": null, "reflectance_percent": {"450 nm": 46, "550 nm": 50, "633 nm": 53, "650 nm": 54}, "permittivity_at_633_nm": {"ε1": -2.7, "ε2": 14}, "interband_ε2": {"0.5 eV": 66, "0.75 eV": 52, "1 eV": 27, "1.25 eV": 17, "1.5 eV": 13, "2 eV": 14, "3 eV": 12, "5 eV": 6.4}, "plasmonic_quality_−ε1/ε2_at_633_nm": 0.19, "colour_CIELAB": {"L*": 76, "a*": 1, "b*": 4, "C*": 4}, "sunlight_absorbed_by_an_opaque_piece_percent": 41, "daylight_through_a_10_nm_film_percent": 33, "width_of_hyperbolic_range_eV": 0.0, "absorption_of_a_small_sphere_in_water_um2_per_um3": {"400 to 700 nm": 20, "700 to 1350 nm": 6.8}, "mean_interband_ε2_from_800_to_2500_nm": 33}, "structure": {"cell": {"a": 9.887, "b": 8.184, "c": 5.48}, "sites": [["Ca", "4c", 0, 0.152, 0.25], ["Pd", "8e", 0.2856, 0, 0], ["Al", "4c", 0, 0.5451, 0.25], ["Al", "8g", 0.1846, 0.7759, 0.25]], "relaxed_in": "r²SCAN", "starting_structure": "a calculated one from the Alexandria database"}, "ground_state": {"method": "r²SCAN", "program": "dft", "energy_above_hull_meV_per_atom": 71, "magnetic_order": "none"}, "notes_on_the_results": {"notes": ["The free electrons' plasma energy is 4.44 eV (4.7 along a, 4.8 along b and 3.7 along c). The plasmon is given for light polarised along b, where the crystal conducts best. With the transitions between bands, the lowest plasmon lies at 13.55 eV, where that polarisation's ε₁ rises through zero and ε₂, with the free electrons' part, is 0.91.", "For light polarised along b, the ε₂ of the transitions between bands is already over 1 at 0.3 eV, the lowest energy that is looked at, so no onset is given. A clear window, in which it stays under 1 just above the plasmon, is looked for only where the plasmon lies under 5 eV.", "At 633 nm, by axis, ε is −4.0 + 16i along a, −5.7 + 13i along b and 1.5 + 14i along c. Depending on the polarisation, it reflects 56% along a, 57% along b and 46% along c, a contrast of 11 points.", "The absorption of a small sphere of it in water has no strong, clear peak between 0.5 and 5 eV, but rises to 78 μm² per μm³ by 5 eV. The sphere's plasmon needs ε₁ near −3.5 and a small ε₂.", "From 1.42 eV to 3.13 eV, ε₁ is negative for one polarisation and positive for another, and that is the widest of several such stretches. But to count as hyperbolic it has to be larger in size than ε₂ in both, and no such range is 0.05 eV wide. Within that stretch it comes nearest at 1.68 eV, where ε is −5.6 + 17i along a, −9.2 + 12i along b and 5.8 + 13i along c.", "The remaining notes are on the crystal's structure and ground state.", "The crystal lies 71 meV per atom above another structure of this formula, a measured one (COD 1552428) in space group P6/mmm."]}, "run_times": {"this_property": ["r²SCAN single point with independent-particle optics (12 atoms, 288 k-points, 144-point k-mesh for the optics, 152 bands, k·p interpolation between the k-points): 3.5 min on 4 vCPUs (Intel Xeon)."]}}